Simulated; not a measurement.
{"formula": "Sr2TbAlSe5", "space_group": "Cmc2_1", "property": "doping limits", "method": {"name": "r²SCAN+rVV10 supercells of the charged native defects, at one k-point, corrected for their size, and set against HSE06's band edges", "program": "VASP 6.6.1, with our DFT code for the band edges and the permittivity, and pydefect 0.10.1 for the correction", "known_error": "Where two crystals' limits differed by 0.75 eV or more, the one with the lower value had reached the higher measured carrier density in 26 of 26 p-type pairs, mostly against three oxides, and 36 of 47 n-type ones, and in wide gaps the limits can be too hopeful by 0.7 eV or more."}, "notes": ["A limit is the Fermi level at which the first of these native defects costs nothing, and says nothing of whether a dopant dissolves or is shallow.", "The remaining notes are on the crystal's structure and ground state.", "Tb is calculated as trivalent, with its 4f electrons held in the core, so their moment and levels are left out. Its PAW file is pslibrary's, regenerated with an added f projector that was set by agreement with VASP.", "The gap in r²SCAN+rVV10 is usually too narrow, but the 4f levels that are left out, above all Pr's and Tb's, can really lie inside a wide gap, and make the real one narrower still."], "structure": {"cell": {"a": 4.088, "b": 18.367, "c": 12.823}, "sites": [["Sr", "4a", 0, 0.1168, 0], ["Sr", "4a", 0, 0.1248, 0.3561], ["Tb", "4a", 0, 0.2064, 0.655], ["Al", "4a", 0, 0.4425, 0.2549], ["Se", "4a", 0, 0.0423, 0.6505], ["Se", "4a", 0, 0.2941, 0.0053], ["Se", "4a", 0, 0.3166, 0.3137], ["Se", "4a", 0, 0.356, 0.6761], ["Se", "4a", 0, 0.4975, 0.9148]], "relaxed_in": "r²SCAN+rVV10", "starting_structure": "a calculated one from the Alexandria database"}, "values": {"host_band_gap_eV": 2.46, "p_type_limit_above_valence_band_eV": 0.56, "n_type_limit_below_conduction_band_eV": -0.1, "growth_for_these_limits": "the best for each doping"}, "ground_state": {"method": "r²SCAN+rVV10", "program": "our DFT code", "energy_above_hull_meV_per_atom": 8, "magnetic_order_without_4f_moments": "none"}, "notes_on_the_results": {"notes": ["The limits are from vacancies of Sr, Tb, Al and Se; interstitial Sr, Tb, Al and Se; the antisites Se on Sr, Se on Tb, Se on Al, Sr on Se, Tb on Se, Tb on Sr, Al on Se, Al on Sr and Sr on Tb. Of the sites of Se, only three were calculated. Net charges are in brackets, with any spin. With its electrons paired, each is taken at its usual charges, or, if it has none, at growing charges of both signs, up to one that is too great for it, and beyond 4 only as far as its ions' full charges lead. Unpaired electrons are tried where one of those states has a level for them. A listed state needn't be the defect's stable one anywhere in the gap, and at a high charge may include carriers that the host traps beside it. The supercell has 54 atoms, and its images lie 11.0 Å apart. There, at one mean-value k-point, away from Γ, VASP relaxed 163 defect structures with PBEsol, and then, with r²SCAN+rVV10, each defect's best at each charge that it held. A relaxation stops, often at its first step in the second functional, once it is predicted to gain under 4 meV more in the first or 8 meV in the second, and that gain is counted. One that runs out of steps may have up to 50 meV left. The size correction (after Kumagai and Oba) uses a static permittivity of 12.5 to 13.1 by axis.", "Aligned by the mean electrostatic potential, HSE06's valence-band top lies 0.30 eV below r²SCAN+rVV10's, and its conduction-band bottom 0.13 eV above r²SCAN+rVV10's, whose gap is 2.03 eV with the supercell's settings. The 4f electrons of Tb are held in the core, so any band edge, level or trapping that they would bring is left out. The chemical potentials are bounded by the crystal's competing phases, calculated in our DFT code with r²SCAN+rVV10 at 0 K. Any lower form of its own formula is ignored. These energies put the crystal 8 meV per atom above its competing phases of other formulas, which is within the functional's error, so it is taken as level with them, which narrows the chemical potentials' range or fixes them.", "p-type limit: 0.56 eV, counted from the valence-band top into the gap. With the Fermi level there, Tb on Sr (+) costs nothing. This is with chemical potentials, counted from the elements at 0 K, of −4.65 eV for Sr, −5.40 eV for Tb, −2.56 eV for Al and −0.13 eV for Se, in equilibrium with solid SrSe from the Materials Project, solid SrAl₂Se₄ from the Materials Project, solid SrTb₂Se₄ from the Materials Project and solid Tb₈Se₁₅ from the Materials Project.", "In that growth, with the Fermi level at the valence-band top, the formation energies, in the order in which the donors would pin it, are −0.56 eV for Tb on Sr (+), 0.69 eV for interstitial Al (3+), 0.32 eV for Se on Al (+), 0.66 eV for the Se vacancy (2+), 0.37 eV for Se on Tb (+), 2.71 eV for Al on Se (5+), 2.27 eV for Sr on Se (4+), 3.02 eV for Tb on Se (5+), 1.26 eV for Se on Sr (2+), 2.05 eV for interstitial Tb (3+), 0.85 eV for Al on Sr (+), 4.10 eV for Tb on Se (4+, spin 1/2), 3.09 eV for Sr on Se (3+, spin 1/2), 3.19 eV for Al on Se (3+), 2.37 eV for interstitial Al (2+, spin 1/2), 2.53 eV for interstitial Sr (2+), 4.03 eV for Tb on Se (3+), 1.67 eV for Se on Sr (+, spin 1/2), 3.69 eV for interstitial Tb (2+, spin 1/2), 3.88 eV for Sr on Se (2+), 4.28 eV for Al on Se (2+, spin 1/2), 5.31 eV for Tb on Se (2+, spin 1/2), 5.73 eV for Al on Se (+) and 6.69 eV for Tb on Se (+). Where a defect costs more at a greater charge, by these energies it never takes that charge with the Fermi level in the gap. Tb on Sr (+) has 7 Se at 2.94 to 3.52 Å, where Sr had 7 Se at 3.10 to 3.57 Å.", "n-type limit: −0.10 eV, counted from the conduction-band bottom into the gap, and so inside the band. Only with the Fermi level there would Sr on Tb (−) cost nothing. In a gap this wide, the error in that edge leaves it open whether n-type doping is hindered. This is with chemical potentials, counted from the elements at 0 K, of −2.94 eV for Sr, −2.85 eV for Tb, 0.00 eV for Al and −1.83 eV for Se, in equilibrium with elemental Al, solid SrSe from the Materials Project, solid SrAl₂Se₄ from the Materials Project and solid SrTb₂Se₄ from the Materials Project.", "In that growth, with the Fermi level at the conduction-band bottom, the formation energies, in the order in which the acceptors would pin it, are 0.10 eV for Sr on Tb (−), 0.49 eV for the Sr vacancy (2−), 0.78 eV for the Al vacancy (3−), 0.90 eV for the Tb vacancy (3−), 1.63 eV for the Al vacancy (2−, spin 1/2), 3.36 eV for Se on Sr (4−), 4.40 eV for Se on Tb (5−), 4.04 eV for Se on Tb (4−, spin 1/2), 3.28 eV for Al on Se (3−), 3.41 eV for Se on Tb (3−), 2.36 eV for the Se vacancy (2−), 2.52 eV for Al on Se (2−, spin 1/2), 3.85 eV for Se on Sr (3−, spin 1/2), 2.65 eV for the Tb vacancy (2−, spin 1/2), 3.05 eV for Se on Sr (2−), 3.64 eV for interstitial Se (2−), 3.86 eV for Se on Tb (2−, spin 1/2), 1.98 eV for the Se vacancy (−, spin 1/2), 2.37 eV for Al on Se (−, spin 1), 2.69 eV for the Sr vacancy (−, spin 1/2), 3.10 eV for interstitial Se (−, spin 1/2), 4.60 eV for Se on Sr (−, spin 1/2), 4.69 eV for Se on Tb (−) and 5.46 eV for Tb on Se (−). Where a defect costs more at a greater charge, by these energies it never takes that charge with the Fermi level in the gap. Sr on Tb (−) has 6 Se at 2.96 to 3.16 Å, where Tb had 6 Se at 2.76 to 3.01 Å.", "HSE06 often falls short in a gap this wide. DD-RSH-CAM, a hybrid whose exact exchange follows the crystal's screening in r²SCAN, puts the band edges 2.9 eV apart, by our DFT code and without spin–orbit coupling. With its edges in place of HSE06's, the same defects would give a p-type limit of 0.79 eV and an n-type limit of 0.11 eV. In our tests on four oxides and nitrides, published n-type limits lay within about 0.2 eV of DD-RSH-CAM's, and three p-type ones between the two hybrids'.", "Se on Sr (4+), Se on Sr (3+), Se on Tb (3+), Se on Tb (2+), Se on Al (3+) and Se on Al (2+) are left out, since each doesn't hold that charge here, and takes electrons from the valence band or from distant atoms. Sr on Se (2−), Sr on Se (−), Tb on Se (3−) and Tb on Se (2−) are left out, since each doesn't hold that charge here, and gives electrons to the conduction band or to distant atoms. Whether a defect holds a charge was tested only in PBEsol or r²SCAN, so a state that is left out might be held with the Fermi level between r²SCAN's band edge and HSE06's. The n-type limit lies beyond r²SCAN's own band edge, so such a state could pin the Fermi level sooner. A hole or an electron in a wide orbital that is made of a band's own states is taken to move with that band's edge from r²SCAN to HSE06. The formation energies above include that change, which is 0.30 eV for the Sr vacancy (−, spin 1/2) and 0.30 eV for the Tb vacancy (2−, spin 1/2)."]}, "run_times": {"this_property": ["Our DFT code, r²SCAN single point, 2 runs (18 atoms): 32 s (20 k-points) and 84 s (80 k-points) on 4 vCPUs (Intel Xeon).", "Our DFT code, r²SCAN single point with band energies (18 atoms, 20 k-points, bands at 48 k-points): 29 s on 16 vCPUs (Intel Xeon).", "Our DFT code, r²SCAN single point with band energies, 2 runs (18 atoms): 26 s (20 k-points, bands at 9 k-points) and 61 s (81 k-points, bands at 4 k-points) on 4 vCPUs (Intel Xeon).", "Our DFT code, HSE06 single point (18 atoms, 20 k-points): 3.3 min on 16 vCPUs (Intel Xeon).", "Our DFT code, r²SCAN DFPT Γ-point phonons, permittivity and Born charges with their ground state (18 atoms, 40 k-points, 384-point k-mesh for the field's response in a reduced basis): 40 min on 16 vCPUs (Intel Xeon).", "pydefect, finite-size charge corrections, 212 runs: 1 to 4 s each on 4 vCPUs, summing to 8.8 min.", "Our DFT code, r²SCAN DFPT permittivity and Born charges with their ground state (18 atoms, 40 k-points, 384-point k-mesh for the field's response in a reduced basis): 11 min on 16 vCPUs (Intel Xeon).", "Our DFT code, RPA@r²SCAN dielectric matrix at one q-point with its ground state (18 atoms, 3 k-points, 2,008 empty bands, 150 eV screening cutoff): 4.6 min on 16 vCPUs (Intel Xeon).", "Our DFT code, DD-RSH-CAM single point (18 atoms, 20 k-points): 3.7 min on 16 vCPUs (Intel Xeon).", "Its runs, timed or not, include those on the perfect crystal, and any on an element, but not those behind its hull of competing phases."]}}